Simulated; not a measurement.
{"material": "amorphous SiO₂/largely crystalline HfO₂ with an oxide layer of 75% Sn and 25% Lu", "family": "dipole layers between amorphous silica and largely crystalline hafnia", "design": {"dopant": "Lu", "codopant": "Sn", "share": 75}, "added_cations_1e14_per_cm2": {"Lu": 1.81, "Sn": 5.44}, "method": "Learned potentials made this structure. NEP89 quenched the two films, and PET-MAD relaxed them, and then, with every mass set to 25 u, melted the middle of the stack at 5000 K, held it at 3200 K for 4.5 ps, cooled it to 1400 K in 9 ps and then to 100 K, and relaxed it. r²SCAN at 500 eV (PAW, Γ point, dipole correction) then relaxed it for up to 12 steps, towards 0.12 eV/Å. Atoms tagged 0 stayed where the potentials put them, and those tagged 2 moved as one body. The undoped stacks' and crystalline oxides' values were calculated beforehand in the DFT code, with the same PAW files. A threshold shift is the vacuum step of a blank, which is the same stack with a layer of HfO₂, less this stack's.", "check_against_measurements": "This method missed its check: for six elements, differences between mean shifts were 0.32 V off, where 0.25 was allowed and predicting no change gives 0.44. That supports a large change's direction, and not its size. The other quantities are unchecked. No measured shift was compared for Lu. No measured shift was compared for Sn.", "limits": "There is no silicon channel, gate metal or fixed charge, and the layer was put at the interface by hand. The potentials have no explicit long-range electrostatics. PET-MAD's energies favour large dipoles more than r²SCAN's do, so it probably exaggerates differences between layers. The slab's free faces can set its gap. The melt's height is fixed by an assumed volume for each oxide, which the added thickness mostly repeats.", "note": "This is one small glass. Its step scatters from glass to glass by 0.6 to 1.2 V, depending on the layer, so only the mean of many is a prediction. A state's shares are as the DFT code divides it among the atoms, and another division would give other shares.", "zero_of_the_shifts": "The blank only adds HfO₂ to HfO₂, which should shift nothing, yet its vacuum step lies 0.26 ± 0.05 V from that of the stack with no layer, for an unknown cause. So the zero of these shifts is unsure by about that much, and those from the blank were mostly more negative than the measured ones. This layer's mean shift is negative from the blank and positive from the stack with no layer, so the calculation doesn't show which way it moves a threshold.", "threshold_shift_of_all_cells_V": {"mean": -0.09, "standard_error": 0.071, "cells": 122, "mean_from_the_stack_with_no_layer": 0.162}, "r2SCAN": {"vacuum_step_hafnia_less_silica_eV": -0.868, "slab_gap_eV": 1.408, "highest_filled_state_shares": {"O": 0.95, "Si": 0.0, "Hf": 0.04, "Sn": 0.0, "Lu": 0.0}, "lowest_empty_state_shares": {"O": 0.54, "Si": 0.02, "Hf": 0.03, "Sn": 0.4, "Lu": 0.01}, "threshold_shift_V": -0.957, "largest_force_left_eV_per_angstrom": 0.308, "dopants": {"Lu": {"effective_coordination_number": 5.48, "oxygen_bond_angstrom": 2.193, "share_of_its_oxygens_on_Si": 0.25, "share_of_its_oxygens_on_Hf": 0.83}, "Sn": {"effective_coordination_number": 4.42, "oxygen_bond_angstrom": 2.011, "share_of_its_oxygens_on_Si": 0.5, "share_of_its_oxygens_on_Hf": 0.55}}, "Si_O_Si_bridges": 40, "oxygens_on_one_Si": 16, "O_O_bonds": 0}, "structure_from_the_learned_potentials": {"cell_angstrom": [10.5, 10.5, 29.0], "elements": "O Si O O O O O O Si Si O O O Si O O O Si O O Si O O O Si Si O Si Si Si Si O O O O O O Si Si O Si O Si O O O O O Si Si O O O Si O O O Si O O Si O Si O O Si Si O O O O O Hf O O O Hf O O O O O O O O O Hf O Hf O O O O O O O Hf O O O O O Hf O Hf O O O Hf O Hf Hf Hf O O O Hf O Hf Hf O O O Hf Hf O Hf O Hf O O Hf O O O Hf O Hf Hf Hf O Hf O O Sn Lu O O O Lu Sn Sn O O Sn O O O O Sn O O O O O Sn O", "tags": "11000011000111110101000110110001100010001001010111000100100101010110100021211122221122221212212211122111121222221212111121122122212211111212211111111111111111111111111", "positions_angstrom": [[0.999, 5.982, 11.364], [0.766, 1.159, 9.231], [7.84, 9.416, 5.644], [8.157, 5.403, 7.433], [1.144, 0.239, 5.89], [3.814, 4.537, 5.631], [6.352, 8.934, 10.5], [6.591, 0.9, 9.738], [5.002, 1.686, 6.166], [2.759, 5.348, 6.594], [5.724, 2.92, 5.42], [6.191, 0.274, 15.549], [4.204, 10.127, 9.543], [8.214, 8.083, 16.252], [9.881, 3.834, 11.972], [6.594, 7.117, 12.388], [7.448, 3.324, 8.942], [9.974, 5.281, 11.222], [1.737, 1.59, 8.013], [1.655, 0.281, 18.648], [8.158, 5.497, 5.806], [0.932, 2.723, 5.692], [3.029, 6.828, 6.012], [9.354, 5.091, 9.732], [9.259, 10.39, 12.866], [9.995, 9.21, 8.696], [10.039, 8.505, 10.163], [0.015, 2.326, 11.711], [6.322, 9.556, 6.21], [4.019, 7.942, 6.628], [8.679, 4.283, 8.483], [5.034, 5.622, 10.039], [9.125, 6.267, 12.195], [1.177, 5.092, 6.492], [6.14, 9.698, 7.828], [0.122, 8.522, 5.648], [1.194, 2.099, 12.714], [4.744, 5.787, 8.49], [5.435, 4.437, 5.875], [9.903, 0.354, 8.746], [5.983, 5.809, 13.136], [5.652, 0.36, 5.55], [0.051, 3.935, 6.27], [6.011, 4.523, 12.103], [9.838, 3.474, 7.665], [5.101, 3.013, 10.074], [8.956, 8.503, 7.684], [1.648, 0.217, 10.183], [3.088, 10.177, 10.755], [6.178, 2.314, 9.084], [4.578, 7.365, 8.064], [5.369, 8.294, 5.796], [9.338, 4.465, 5.316], [6.581, 8.714, 12.102], [8.583, 6.984, 5.405], [2.973, 9.179, 6.537], [0.35, 2.442, 10.111], [1.333, 9.26, 6.494], [5.412, 1.902, 7.711], [3.441, 4.143, 11.797], [9.041, 8.372, 6.062], [1.031, 9.233, 16.258], [1.845, 1.586, 6.393], [7.938, 9.505, 12.546], [5.596, 4.886, 7.437], [4.86, 4.305, 11.0], [5.81, 9.999, 9.4], [3.397, 1.702, 5.983], [9.394, 1.123, 11.8], [3.217, 5.222, 8.176], [0.969, 8.95, 8.051], [6.674, 5.241, 5.176], [6.446, 7.732, 23.398], [9.078, 2.346, 20.088], [10.402, 5.994, 23.771], [4.532, 4.557, 18.052], [5.61, 4.673, 19.677], [4.982, 9.534, 18.039], [2.344, 9.49, 23.818], [5.149, 9.481, 23.767], [2.663, 4.234, 21.994], [10.443, 4.246, 21.808], [6.671, 9.228, 19.96], [7.361, 4.047, 19.092], [2.345, 5.984, 23.812], [7.919, 0.736, 22.007], [6.445, 0.733, 23.394], [7.591, 9.486, 23.824], [2.775, 5.648, 18.225], [10.45, 0.737, 21.811], [9.504, 1.004, 17.852], [10.395, 2.497, 23.762], [2.668, 0.735, 22.003], [9.852, 3.886, 17.684], [5.2, 7.727, 21.809], [7.921, 7.74, 22.013], [3.05, 9.566, 17.489], [3.713, 1.139, 17.308], [3.857, 9.675, 20.248], [5.192, 4.232, 21.801], [2.339, 2.489, 23.813], [9.216, 0.722, 14.293], [5.494, 0.292, 19.64], [9.333, 9.481, 20.133], [8.155, 2.627, 18.044], [10.451, 7.751, 21.818], [0.864, 1.887, 15.849], [7.915, 4.241, 22.001], [3.783, 5.984, 22.284], [7.586, 2.486, 23.813], [9.033, 5.99, 22.297], [1.195, 4.238, 23.391], [2.508, 5.496, 13.16], [5.198, 0.728, 21.806], [2.689, 8.627, 11.111], [5.148, 5.977, 23.763], [8.138, 7.744, 19.649], [7.264, 2.745, 16.229], [2.63, 2.199, 18.678], [10.397, 0.723, 19.664], [5.144, 2.485, 23.76], [0.546, 5.612, 14.306], [3.564, 9.014, 15.625], [1.201, 7.74, 23.401], [1.196, 0.738, 23.396], [3.929, 5.941, 20.15], [3.784, 9.485, 22.29], [7.591, 5.983, 23.822], [9.028, 2.49, 22.288], [1.591, 6.06, 16.544], [10.401, 9.498, 23.782], [3.779, 2.486, 22.283], [2.163, 3.715, 17.447], [6.402, 1.546, 18.377], [9.144, 6.026, 20.204], [10.252, 4.325, 19.633], [2.367, 4.01, 14.41], [6.441, 4.234, 23.389], [0.843, 3.884, 15.864], [9.037, 9.49, 22.302], [2.669, 7.737, 22.006], [5.394, 1.82, 16.338], [1.9, 7.507, 13.476], [1.018, 2.542, 19.794], [0.877, 8.11, 11.65], [4.826, 7.867, 19.575], [1.338, 5.376, 19.479], [3.597, 0.638, 11.91], [4.428, 6.044, 13.569], [3.221, 2.257, 13.144], [10.207, 0.308, 16.062], [5.386, 9.115, 14.999], [5.396, 9.265, 13.048], [6.74, 7.829, 15.629], [7.768, 2.56, 14.208], [0.012, 9.36, 12.94], [4.633, 2.401, 14.685], [7.061, 5.331, 14.263], [8.374, 7.509, 17.741], [9.024, 5.59, 14.076], [3.091, 7.674, 18.192], [9.324, 7.235, 15.285], [6.482, 6.503, 19.621], [9.392, 3.794, 14.874], [8.679, 9.585, 16.214], [0.974, 7.467, 15.284], [4.082, 2.36, 20.051]]}, "structure_after_r2SCAN": {"cell_angstrom": [10.5, 10.5, 29.0], "elements": "O Si O O O O O O Si Si O O O Si O O O Si O O Si O O O Si Si O Si Si Si Si O O O O O O Si Si O Si O Si O O O O O Si Si O O O Si O O O Si O O Si O Si O O Si Si O O O O O Hf O O O Hf O O O O O O O O O Hf O Hf O O O O O O O Hf O O O O O Hf O Hf O O O Hf O Hf Hf Hf O O O Hf O Hf Hf O O O Hf Hf O Hf O Hf O O Hf O O O Hf O Hf Hf Hf O Hf O O Sn Lu O O O Lu Sn Sn O O Sn O O O O Sn O O O O O Sn O", "tags": "11000011000111110101000110110001100010001001010111000100100101010110100021211122221122221212212211122111121222221212111121122122212211111212211111111111111111111111111", "positions_angstrom": [[1.081, 5.979, 11.308], [0.742, 1.194, 9.212], [7.84, 9.416, 5.644], [8.157, 5.403, 7.433], [1.144, 0.239, 5.89], [3.814, 4.537, 5.631], [6.266, 8.819, 10.402], [6.548, 0.868, 9.76], [5.002, 1.686, 6.166], [2.759, 5.348, 6.594], [5.724, 2.92, 5.42], [5.925, 0.087, 15.36], [4.149, 10.107, 9.561], [8.091, 8.016, 15.986], [9.822, 3.943, 11.896], [6.652, 7.044, 12.362], [7.448, 3.324, 8.942], [10.058, 5.369, 11.108], [1.737, 1.59, 8.013], [1.614, 0.185, 18.462], [8.158, 5.497, 5.806], [0.932, 2.723, 5.692], [3.029, 6.828, 6.012], [9.375, 5.156, 9.667], [8.98, 10.57, 12.766], [9.995, 9.21, 8.696], [10.001, 8.535, 10.183], [-0.048, 2.424, 11.628], [6.322, 9.556, 6.21], [4.019, 7.942, 6.628], [8.679, 4.283, 8.483], [4.99, 5.617, 10.049], [9.247, 6.437, 12.071], [1.177, 5.092, 6.492], [6.14, 9.698, 7.828], [0.122, 8.522, 5.648], [1.19, 2.21, 12.579], [4.744, 5.787, 8.49], [5.435, 4.437, 5.875], [9.903, 0.354, 8.746], [5.921, 5.761, 13.041], [5.652, 0.36, 5.55], [0.051, 3.935, 6.27], [5.967, 4.456, 12.036], [9.838, 3.474, 7.665], [5.068, 2.982, 10.032], [8.956, 8.503, 7.684], [1.608, 0.284, 10.211], [3.031, 10.197, 10.764], [6.184, 2.288, 9.075], [4.578, 7.365, 8.064], [5.369, 8.294, 5.796], [9.338, 4.465, 5.316], [6.497, 8.639, 11.996], [8.583, 6.984, 5.405], [2.973, 9.179, 6.537], [0.306, 2.513, 10.039], [1.333, 9.26, 6.494], [5.412, 1.902, 7.711], [3.398, 4.1, 11.764], [9.041, 8.372, 6.062], [0.824, 9.174, 16.175], [1.845, 1.586, 6.393], [7.78, 9.563, 12.37], [5.596, 4.886, 7.437], [4.8, 4.265, 10.936], [5.755, 9.975, 9.379], [3.397, 1.702, 5.983], [9.286, 1.27, 11.7], [3.217, 5.222, 8.176], [0.969, 8.95, 8.051], [6.674, 5.241, 5.176], [6.359, 7.588, 23.187], [9.019, 2.17, 19.875], [10.315, 5.85, 23.561], [4.414, 4.278, 17.882], [5.527, 4.555, 19.488], [4.83, 9.557, 17.798], [2.257, 9.346, 23.608], [5.062, 9.337, 23.557], [2.576, 4.09, 21.784], [10.356, 4.101, 21.597], [6.577, 9.092, 19.739], [7.268, 3.86, 18.992], [2.258, 5.84, 23.602], [7.832, 0.591, 21.796], [6.358, 0.589, 23.184], [7.504, 9.342, 23.614], [2.725, 5.515, 18.05], [10.363, 0.592, 21.6], [9.385, 0.79, 17.648], [10.308, 2.353, 23.551], [2.582, 0.591, 21.793], [9.756, 3.734, 17.459], [5.113, 7.582, 21.599], [7.834, 7.595, 21.803], [2.914, 9.446, 17.338], [3.48, 1.148, 16.849], [3.778, 9.539, 20.02], [5.105, 4.087, 21.591], [2.252, 2.345, 23.603], [8.597, 1.016, 14.099], [5.405, 0.166, 19.529], [9.26, 9.355, 19.912], [8.116, 2.48, 17.977], [10.364, 7.607, 21.608], [0.632, 1.787, 15.529], [7.828, 4.097, 21.791], [3.696, 5.84, 22.074], [7.499, 2.342, 23.602], [8.946, 5.845, 22.087], [1.108, 4.094, 23.18], [2.424, 5.458, 13.098], [5.111, 0.584, 21.596], [2.556, 8.698, 11.216], [5.061, 5.833, 23.553], [8.072, 7.634, 19.455], [7.155, 2.706, 16.207], [2.56, 2.093, 18.457], [10.345, 0.56, 19.484], [5.057, 2.34, 23.55], [0.474, 5.409, 14.219], [3.349, 8.802, 15.454], [1.114, 7.595, 23.191], [1.109, 0.594, 23.185], [3.856, 5.813, 19.902], [3.698, 9.341, 22.079], [7.504, 5.838, 23.612], [8.942, 2.346, 22.077], [1.44, 5.951, 16.441], [10.314, 9.353, 23.572], [3.692, 2.341, 22.073], [2.013, 3.61, 17.237], [6.307, 1.356, 18.131], [9.065, 5.888, 19.955], [10.222, 4.228, 19.471], [2.442, 3.96, 14.368], [6.354, 4.09, 23.179], [0.7, 3.778, 15.75], [8.95, 9.346, 22.091], [2.582, 7.593, 21.796], [5.362, 1.595, 16.325], [1.646, 7.477, 13.456], [0.953, 2.425, 19.555], [0.722, 8.245, 11.744], [4.762, 7.742, 19.363], [1.274, 5.289, 19.283], [3.587, 0.654, 11.915], [4.383, 6.055, 13.472], [3.214, 2.267, 13.114], [10.005, 0.229, 15.821], [5.172, 8.886, 14.846], [5.25, 9.094, 12.909], [6.606, 7.657, 15.437], [7.391, 2.779, 14.282], [-0.198, 9.622, 13.002], [5.383, 2.488, 14.278], [7.03, 5.134, 14.108], [8.336, 7.669, 17.517], [9.001, 5.532, 13.818], [3.03, 7.54, 17.963], [9.216, 7.075, 15.133], [6.413, 6.374, 19.279], [9.145, 3.687, 14.551], [8.519, 9.493, 15.59], [0.822, 7.388, 15.276], [4.036, 2.138, 19.8]]}, "run_times": ["melt and quench of 2 cells with the learned potential PET-MAD, 64 runs (167 atoms): 2,305 to 6,877 s each on 4 vCPUs (AMD EPYC, Intel Xeon).", "r²SCAN relaxation, 128 runs (167 atoms): 154 to 1,148 s each on 16 vCPUs (AMD EPYC, Intel Xeon).", "HSE06 single point, 4 runs (167 atoms): 559 to 958 s each on 16 vCPUs (AMD EPYC, Intel Xeon)."]}